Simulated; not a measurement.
{"formula": "NbRh5Zn2", "space_group": "I4/mmm", "property": "plasma frequency and Fermi velocity", "method": {"name": "r²SCAN", "program": "The DFT code and BoltzTraP2 26.3.1", "known_error": "In our tests on 28 metals, its plasma frequencies missed the measured ones by 13% in the median and were mostly too high, most of all in the magnets Fe and FeSn, at 1.7 and 2.6 times the measured."}, "notes": ["BoltzTraP2 interpolated the bands from 525 irreducible k-points. The sums over the Fermi surface are at 300 K, without spin–orbit coupling. The plasma frequency is Drude's, unscreened. All electrons are taken to have one mean free path λ, which isn't calculated. Correlations that make electrons heavier are left out."], "values": {"plasma_frequency_eV": 3.94, "rms_fermi_velocity_1e5_m_per_s": 3.89, "resistivity_times_mean_free_path_1e-16_ohm_m2": 13.6, "lowest_plasma_frequency_eV": 3.65, "highest_plasma_frequency_eV": 4.08, "resistivity_times_mean_free_path_along_best_axis_1e-16_ohm_m2": 13.3, "resistivity_times_mean_free_path_along_worst_axis_1e-16_ohm_m2": 14.2}, "structure": {"cell": {"a": 3.983, "c": 14.037}, "sites": [["Nb", "2a", 0, 0, 0], ["Rh", "2b", 0, 0, 0.5], ["Rh", "8g", 0, 0.5, 0.1297], ["Zn", "4e", 0, 0, 0.2504]], "relaxed_in": "r²SCAN", "starting_structure": "a calculated one from the Alexandria database"}, "ground_state": {"method": "r²SCAN", "program": "dft", "energy_above_hull_meV_per_atom": 21, "magnetic_order": "none"}, "notes_on_the_results": {"notes": ["The plasma frequency is 4.08 eV in the ab plane and 3.65 along c, with a root mean square of 3.94. On their own k-mesh, these sums have 0.55 states per eV and atom at the Fermi level.", "The resistivity times λ is 13.3 × 10⁻¹⁶ Ω m² in the ab plane and 14.2 along c, with a harmonic mean of 13.6."]}, "run_times": {"this_property": ["r²SCAN single point with band energies, 2 runs (8 atoms, 400 k-points): 16 s (bands at 87 k-points) and 21 s (bands at 180 k-points) on 4 vCPUs (AMD EPYC).", "r²SCAN single point with band energies, 3 runs (8 atoms, 400 k-points): from 9 s to 10 s (both of those: bands at 320 k-points) on 16 vCPUs (AMD EPYC), summing to 29 s.", "BoltzTraP2, band interpolation and Boltzmann transport, 3 runs (8 atoms, 9 bands): from 5 s (87 irreducible k-points) to 8 s (525 irreducible k-points) on 4 vCPUs (AMD EPYC), summing to 18 s.", "Together these used 11 vCPU-minutes."]}}